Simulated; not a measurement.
{"formula": "VCl2", "space_group": "P-3m1", "property": "the formation energy and the cohesive energy", "method": {"name": "the RPA on formation and cohesion, starting from the crystal as relaxed in r²SCAN+U+rVV10 (U = 1 eV on V)", "program": "VASP 6.6.1", "as_run": ["VASP calculated the energy by the RPA, with exact exchange, on r²SCAN's orbitals, for the structure that r²SCAN+U+rVV10 relaxed, and moved no atom."], "by_quantity": ["formation energy: RPA; from bcc V and Cl₂ molecules"], "in_general": "Exact exchange plus correlation in the random-phase approximation (RPA), on r²SCAN's orbitals, for the relaxed crystal, its elements and most free atoms, without vibrations. It takes metals and magnets. In our tests it missed 41 measured formation enthalpies by 0.05 eV per atom on average, and r²SCAN by 0.07. Twelve light insulators' cohesive energies were 0.1 to 0.4 eV per atom below the measurements in Goldzak et al. (2022). VASP gives the exchange and correlation energies. In a second check, our DFT code repeats them for the crystal and most elements, but no free atom. Our own scripts combine and extrapolate runs with several cutoffs, k-meshes, boxes and frozen cores.", "caveats": ["In our tests on six magnetic compounds with O, S or F and no f element, VASP's RPA missed the measured formation enthalpies by 0.05 eV per atom on average (r²SCAN by 0.08), and bound NiO 0.12 too weakly.", "The error is judged from the changes with the k-mesh and from tests against a second program. It leaves out the RPA's own error.", "The RPA's orbitals, r²SCAN's and not PBEsol's, were chosen here partly because they matched measured energies and volumes slightly better, in tests that may have included this crystal."]}, "notes": ["In our tests on six magnetic compounds with O, S or F and no f element, VASP's RPA missed the measured formation enthalpies by 0.05 eV per atom on average (r²SCAN by 0.08), and bound NiO 0.12 too weakly. Our DFT code's RPA bound NiO and MnO 0.03 and 0.09 more weakly than VASP's did, so a formation energy's error allows 0.03 eV for each μB.", "The error is judged from the changes with the k-mesh and from tests against a second program. It leaves out the RPA's own error. The calculations went as far as 36 k-points for VCl₂, with reduced cutoffs on the finest mesh."], "values": {"formation_energy_by_the_RPA_in_eV_per_atom": "-1.53 (from bcc V and Cl₂ molecules)", "cohesive_energy_by_the_RPA_in_eV_per_atom": null}, "structure": {"cell": {"a": 3.585, "c": 5.802}, "sites": [["V", "1a", 0, 0, 0], ["Cl", "2d", "1/3", "2/3", 0.2395]], "relaxed_in": "r²SCAN+U+rVV10 (U = 1 eV on V)", "starting_structure": "a calculated one from the Materials Project"}, "notes_on_the_results": {"notes": ["VASP calculated the energy by the RPA, with exact exchange, on r²SCAN's orbitals, for the structure that r²SCAN+U+rVV10 relaxed, and moved no atom.", "Formation energy by the RPA: −1.53 ± 0.04 eV per atom, from bcc V (space group Im-3m) and Cl₂ molecules, whose energies were found beforehand. Solid V is as r²SCAN+rVV10 relaxed it.", "r²SCAN+U+rVV10 itself gives a formation energy of −1.623 eV per atom, from V's fitted energy and Cl₂'s fitted energy.", "There is no cohesive energy by the RPA, since this set-up has no energy for a free atom of V.", "VCl₂ was run with spin, in the magnetic order that it was relaxed in, and r²SCAN's orbitals give it up to 2.4 μB on an atom."], "on_the_method": {"uncertainty_of_the_calculation": {"formation energy": "0.04 eV per atom"}}}, "run_times": {"this_calculation": ["Choice of k-meshes: 1 s on 4 vCPUs (AMD EPYC).", "VASP, r²SCAN ground state, 2 runs (12 atoms, spin-polarised): 92 s (2×2×2 k-mesh) and 12 min (6×6×6 k-mesh) on 16 vCPUs (Intel Xeon).", "VASP, RPA@r²SCAN total energy with its ground state (12 atoms, 2×2×2 k-mesh, 460 eV cutoff, all bands, 307 eV response cutoff, spin-polarised): 7.2 h on 32 vCPUs (Intel Xeon).", "VASP, RPA@r²SCAN total energy at reduced cutoffs with its ground state, 3 runs (12 atoms, 380 eV cutoff, bands to 181 eV, 123 eV response cutoff, spin-polarised): from 19 min (2×2×2 k-mesh) to 2.9 h (36 k-points) on 32 vCPUs, summing to 3.9 h.", "Together these used 359 vCPU-hours."]}}